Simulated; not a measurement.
{"fragment": "Al(CH3)F", "formula": "AlCH3F", "face": "NiAl(100)", "about": "Part of a network of reactions for the thermal atomic layer deposition of NiAl on itself. The slab was cut from the crystal at rev-vdW-DF2's lattice (a = 2.881 Å), and is 8.6 Å thick, with its lowest 57% of atoms held and Al outermost. In rev-vdW-DF2 its surface energy is 26% above that of the lowest face that was tried, (110), at chemical potentials midway between those of the film's equilibria with its two neighbouring solids. In rev-vdW-DF2's tests of this slab with Cl, CO and an adatom, a finer k-mesh than the energies' moved an energy of adsorption by up to 0.02 eV (1.4%), a wider cell (where the site was the same) by 0.007 eV (0.4%), and more held layers by 0.03 eV (1.9%), where the percentages are of those energies' mean size.", "method": "Plane-wave PAW DFT. rev-vdW-DF2 made the structures and vibrations, from starts that learned potentials proposed, and r²SCAN+rVV10, optB88-vdW and RPBE are single points on those structures. optB88-vdW is close kin to rev-vdW-DF2, so their agreement shows little, and RPBE has no dispersion, so it binds large fragments too weakly. A star marks what is adsorbed. Each fragment is alone in its cell on a clean face, where a film that grows is crowded and rough. Energies are electronic, with no zero-point energy unless they say so. The slab is Al48Ni36, with its lowest 48 atoms held, in a cell of 1.00 nm² by 25 Å, with a dipole correction. Its k-mesh is 2×2 shifted for structures and 3×3 shifted for energies, which are extrapolated from a Gaussian smearing of 0.2 eV. Each energy had a search for lower electronic states. rev-vdW-DF2's also tested for a magnet, and the other methods have spin only where it found one. Free molecules and solids were relaxed in rev-vdW-DF2 too, in cells and meshes of their own, and each method has one cutoff for them and the slab. Atoms count as bonded within 1.22 times the sum of their covalent radii plus 0.1 Å, and hollows of different stacking aren't told apart. Wavenumbers are with the slab held still, so by the reduced mass the stretch of a bond to one of its atoms is too low, by up to about half where that atom is much the lighter.", "search": "The learned potential PET-MAD relaxed 112 starts, which were made by docking it at random sites. It then tried 64 changes to the lowest. Another learned potential relaxed 144 more starts. DFT relaxed 2 of the proposed structures.", "known_errors": ["Against 9 binding energies of H, O and small molecules on Ru, Rh and Ir, derived from measurements, the mean absolute error was 0.33 eV (29% of the mean size) in rev-vdW-DF2, 0.49 (43%) in r²SCAN+rVV10, 0.33 (29%) in optB88-vdW and 0.29 (25%) in RPBE. In rev-vdW-DF2, all of them were too strong. RPBE's error is mostly that of NH₃ and two alkanes, which it binds too weakly or not at all. In rev-vdW-DF2, 7 differences between them of over 0.2 eV (0.61 on average) were 25% off, and 100% had the right sign. So rev-vdW-DF2 missed our pass mark (0.2 eV and 25%, with differences under 50% off and 85% right in sign). Trends between faces are barely tested. No measured case had a halogen, a precursor or a large ligand, or was on Mo or a compound.", "In all 26 whole reactions that were checked against tabulated enthalpies (of metal halides, carbonyls and RuO₄), all four methods put the way from the gaseous precursor to the film too far uphill, by a mean 1.6 to 1.9 eV a molecule (47% to 57% of the mean size). Their spread doesn't show this error, and how it's shared among the steps is unknown.", "A random 75 early fragments were searched again, about three times as hard and from another seed. In rev-vdW-DF2 that found a state over 0.1 eV lower (3% of a mean formation energy) in 6 of them, by at most 0.8 eV. The larger ones among them had had about 50 to 65 starts on PET-MAD, where later ones have 112."], "first_starts_that_became_something_else_on_PET-MAD": {"AlF* + CH3*": 3}, "formation_energy_eV": {"reaction": "Al(solid) + CH4(g) + HF(g) → Al(CH3)F* + H2(g)", "rev-vdW-DF2": -2.31, "r²SCAN+rVV10": -2.43, "optB88-vdW": -2.55, "RPBE": -1.82, "range": "0.73 eV, 32% of their mean size (0.24 eV without RPBE)", "signs": "agree"}, "in_rev-vdW-DF2": {"bonded": "Al to 4 Al; F to 1 Al", "bonds_to_the_slab_Å": {"Al1–Al(s)": [2.71, 2.74, 2.89, 3.0], "F6–Al(s)": [1.82]}, "own_bonds_Å": {"Al1–C2": 1.96, "C2–H3": 1.1, "C2–H4": 1.1, "C2–H5": 1.1, "Al1–F6": 1.9}, "bader_charge_e": -0.51, "bader_charges_e": {"Al1": 1.17, "C2": -0.71, "H3": 0.0, "H4": 0.0, "H5": 0.0, "F6": -0.98}, "work_function_eV": {"clean": 4.22, "with_it": 4.36}, "largest_move_of_a_slab_atom_Å": 0.16, "poses_and_their_eV_above_it_on_the_structures_mesh": [["Al to 4 Al; F to 1 Al", 0.0], ["Al to 4 Al; C to 1 Al", 0.42]], "structure_Å": "Al1 0.00 0.00 2.04; C2 0.10 -0.20 3.98; H3 0.94 0.39 4.39; H4 0.25 -1.25 4.26; H5 -0.83 0.15 4.46; F6 -0.24 1.87 1.79; Al(s) -1.90 -0.31 0.09; Al(s) -0.33 2.17 0.00; Al(s) 2.07 0.47 0.07; Al(s) 0.47 -1.75 0.03"}, "run_times": ["a search for a fragment's poses with the learned potential PET-MAD (90 atoms): 475 s on 16 vCPUs (AMD EPYC).", "relaxations with a learned potential, and not DFT (90 atoms): 9 s on one shared H100.", "rev-vdW-DF2 relaxation of a slab, 3 runs (84 to 90 atoms): 53 to 184 s each on 16 vCPUs (Intel Xeon).", "rev-vdW-DF2 single point on a slab, with a search for lower electronic states, 3 runs (84 to 90 atoms): 25 to 516 s each on 16 vCPUs (AMD EPYC, Intel Xeon).", "r²SCAN+rVV10 single point on a slab, with a search for lower electronic states, 2 runs (84 to 90 atoms): 133 to 214 s each on 16 vCPUs (AMD EPYC, Intel Xeon).", "optB88-vdW single point on a slab, with a search for lower electronic states, 2 runs (84 to 90 atoms): 37 to 89 s each on 16 vCPUs (AMD EPYC, Intel Xeon).", "RPBE single point on a slab, with a search for lower electronic states, 2 runs (84 to 90 atoms): 29 to 58 s each on 16 vCPUs (AMD EPYC, Intel Xeon).", "rev-vdW-DF2 force constants of an adsorbate by finite differences in the DFT code (90 atoms): 640 s on 16 vCPUs (Intel Xeon)."]}